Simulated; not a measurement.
{"formula": "Nb3CuC", "space_group": "Cmcm", "property": "plasma frequency and Fermi velocity", "method": {"name": "r²SCAN", "program": "The DFT code and BoltzTraP2 26.3.1", "known_error": "In our tests on 28 metals, its plasma frequencies missed the measured ones by 13% in the median and were mostly too high, most of all in the magnets Fe and FeSn, at 1.7 and 2.6 times the measured."}, "notes": ["BoltzTraP2 interpolated the bands from 684 irreducible k-points. The sums over the Fermi surface are at 300 K, without spin–orbit coupling. The plasma frequency is Drude's, unscreened. All electrons are taken to have one mean free path λ, which isn't calculated. Correlations that make electrons heavier are left out."], "structure": {"cell": {"a": 3.221, "b": 10.668, "c": 8.432}, "sites": [["Nb", "4c", 0, 0.0522, 0.25], ["Nb", "8f", 0, 0.3684, 0.053], ["Cu", "4c", 0, 0.7438, 0.25], ["C", "4a", 0, 0, 0]], "relaxed_in": "r²SCAN", "starting_structure": "a calculated one from the Alexandria database"}, "values": {"plasma_frequency_eV": 3.16, "rms_fermi_velocity_1e5_m_per_s": 2.63, "resistivity_times_mean_free_path_1e-16_ohm_m2": 14.1, "lowest_plasma_frequency_eV": 2.21, "highest_plasma_frequency_eV": 4.06, "resistivity_times_mean_free_path_along_best_axis_1e-16_ohm_m2": 9.41, "resistivity_times_mean_free_path_along_worst_axis_1e-16_ohm_m2": 27.0}, "ground_state": {"method": "r²SCAN", "program": "dft", "energy_above_hull_meV_per_atom": 70, "magnetic_order": "none"}, "notes_on_the_results": {"notes": ["The plasma frequency is 4.06 eV along a, 2.94 along c and 2.21 along b, with a root mean square of 3.16. On their own k-mesh, these sums have 0.80 states per eV and atom at the Fermi level.", "The resistivity times λ is 9.41 × 10⁻¹⁶ Ω m² along a, 14.5 along c and 27.0 along b, with a harmonic mean of 14.1."]}, "run_times": {"this_property": ["r²SCAN single point with band energies, 5 runs (10 atoms, 288 k-points): from 9 s (bands at 114 k-points) to 17 s (bands at 320 k-points) on 16 vCPUs, summing to 62 s.", "BoltzTraP2, band interpolation and Boltzmann transport, 3 runs (10 atoms): from 3 s (7 bands, 114 irreducible k-points) to 5 s (8 bands, 684 irreducible k-points) on 4 vCPUs (AMD EPYC), summing to 11 s.", "Together these used 17 vCPU-minutes."]}}